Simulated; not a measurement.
{"formula": "KNa2Mg2H7", "space_group": "I4/mmm", "property": "effective masses", "method": {"name": "r²SCAN+rVV10 without spin–orbit coupling or phonons, as the bare bands' conductivity masses, averaged over each edge's carriers at 300 K", "program": "The DFT code and BoltzTraP2 26.3.1", "known_error": "In our tests against HSE06 with spin–orbit coupling, r²SCAN's mean masses were 8% off for the electrons of 12 semiconductors and 13% off for the holes of nine, which were mostly too light."}, "notes": ["A carrier's mass is the harmonic mean over directions.", "The distance to the next band is the least at one k-point, among the states within 0.1 eV of the edge.", "Coordinates of k are in the reciprocal axes of the conventional cell.", "The remaining notes are on the crystal's structure and ground state.", "The gap in r²SCAN+rVV10 is typically 20 to 30% too narrow, by our tests."], "structure": {"cell": {"a": 3.87, "c": 19.88}, "sites": [["K", "2a", 0, 0, 0], ["Na", "4e", 0, 0, 0.1885], ["Mg", "4e", 0, 0, 0.3973], ["H", "2b", 0, 0, 0.5], ["H", "4e", 0, 0, 0.2998], ["H", "8g", 0, 0.5, 0.1018]], "relaxed_in": "r²SCAN+rVV10", "starting_structure": "a calculated one, made by putting other elements into a structure from the Materials Project or the Crystallography Open Database and relaxing it with the learned potential PET-OMat"}, "values": {"electron_mass_mₑ": 0.49, "electron_masses_by_direction_mₑ": {"in the ab plane": 0.47, "along c": 0.52}, "electron_density_of_states_mass_mₑ": 1.2, "effective_density_of_conduction_states_at_300_K_per_cm3": 3.4e+19, "conduction_bottom_at": "near k = (0.37, 0.37, 1)", "distance_to_the_next_conduction_band_eV": 0.47, "hole_mass_mₑ": 1.2, "hole_masses_by_direction_mₑ": {"in the ab plane": 1.4, "along c": 0.89}, "hole_density_of_states_mass_mₑ": 3.7, "effective_density_of_valence_states_at_300_K_per_cm3": 1.8e+20, "valence_top_at": "near k = (0.32, 0, 1)", "distance_to_the_next_valence_band_eV": 0.0}, "ground_state": {"method": "r²SCAN+rVV10", "program": "dft", "energy_above_hull_meV_per_atom": 14, "magnetic_order": "none"}, "run_times": {"this_property": ["r²SCAN+rVV10 single point with band energies, 3 runs (12 atoms, 72 k-points): from 6 s (bands at 2 k-points) to 15 s (bands at 60 k-points) on 4 vCPUs (Intel Xeon), summing to 32 s.", "r²SCAN+rVV10 single point with band energies, 4 runs (12 atoms, 72 k-points): from 4 s to 10 s (both of those: bands at 320 k-points) on 16 vCPUs, summing to 26 s.", "BoltzTraP2, band interpolation and Boltzmann transport (12 atoms, 5 bands, 566 irreducible k-points): 40 s on 4 vCPUs (AMD EPYC).", "Together these used 12 vCPU-minutes."]}}